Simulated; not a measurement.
{"material": "amorphous Hf₃₃Al₂₉La₂₅Zr₁₃ oxide", "nominal_atomic_percent": {"Al": 10.62, "Hf": 12.09, "La": 9.16, "O": 63.37, "Zr": 4.76}, "how_its_cells_were_made": "The learned potential PET-MAD-S 1.6 cooled 6 melts of about 101 atoms (starting temperature 4300 to 4500 K) at 95 to 99 K/ps, with its pressure corrected to DFT's, to 45% of their starting temperature, and then to 300 K in a few ps. VASP, in r²SCAN+rVV10 without spin, then relaxed each glass's atoms and volume at 0 K. Springs kept the hot anions from pairing. So fast a quench leaves more disorder than a real glass has, and the composition may really crystallise or unmix.", "cell": "Number 5 of 6. One cell's values scatter about the glass's.", "atoms_in_the_cell": {"Al": 11, "Hf": 12, "La": 9, "O": 64, "Zr": 5}, "structure": {"method": "A learned potential's quench, last relaxed in r²SCAN+rVV10 by our DFT code.", "cubic_cell_side_angstrom": 10.986, "positions_angstrom": {"Al": [[6.37, 6.46, 3.06], [7.82, 1.7, 7.98], [10.12, 1.08, 5.59], [6.69, 8.93, 4.44], [4.28, 5.63, 5.48], [7.68, 0.48, 2.97], [9.57, 5.67, 6.41], [10.09, 2.25, 2.93], [2.62, 5.17, 9.96], [10.15, 6.18, 3.12], [4.26, 9.6, 6.31]], "Hf": [[4.84, 10.91, 3.65], [4.97, 5.12, 0.93], [1.18, 3.89, 1.26], [10.47, 9.85, 2.93], [8.39, 4.34, 0.87], [6.15, 1.99, 0.46], [5.61, 0.03, 9.16], [4.4, 2.06, 6.29], [1.59, 0.97, 4.1], [3.8, 3.02, 3.3], [2.77, 1.87, 9.66], [10.68, 3.48, 8.85]], "La": [[0.05, 7.58, 0.35], [4.34, 7.81, 9.01], [2.5, 10.44, 0.95], [2.75, 7.35, 2.99], [7.41, 3.38, 5.01], [1.17, 4.45, 5.01], [9.08, 9.41, 7.24], [9.27, 0.12, 10.61], [5.65, 4.2, 8.56]], "O": [[6.48, 4.16, 10.86], [0.83, 0.54, 6.02], [0.12, 0.88, 2.57], [4.4, 5.8, 10.12], [8.1, 2.28, 0.85], [2.81, 9.04, 7.09], [8.86, 6.97, 7.58], [3.37, 3.72, 9.23], [6.84, 10.66, 4.3], [4.5, 9.54, 2.2], [9.74, 10.54, 4.75], [6.9, 10.84, 10.88], [2.65, 6.49, 5.45], [4.4, 1.1, 10.72], [10.55, 4.33, 7.12], [9.26, 8.55, 9.88], [10.59, 7.88, 2.95], [5.35, 9.61, 7.68], [1.75, 2.18, 0.37], [4.81, 3.19, 1.59], [9.01, 5.1, 10.04], [7.59, 8.29, 5.73], [6.95, 5.02, 2.23], [10.82, 2.39, 4.57], [9.11, 2.35, 9.11], [3.71, 4.89, 3.88], [6.03, 5.96, 4.74], [1.56, 9.96, 3.49], [7.57, 10.95, 8.34], [4.93, 8.95, 4.79], [1.09, 2.12, 8.47], [8.47, 1.94, 3.49], [4.43, 4.1, 6.42], [3.28, 0.96, 2.88], [0.85, 5.54, 2.84], [4.87, 6.69, 2.15], [0.83, 4.6, 10.25], [2.84, 5.01, 0.86], [4.84, 9.49, 10.46], [2.71, 2.47, 5.17], [10.36, 10.93, 8.53], [6.97, 8.11, 2.94], [6.39, 2.37, 6.93], [2.17, 10.8, 9.61], [6.45, 2.0, 9.38], [6.83, 7.57, 0.13], [0.34, 8.83, 7.54], [2.18, 8.05, 0.91], [6.11, 0.71, 2.16], [9.41, 6.03, 1.52], [3.9, 0.15, 5.51], [6.5, 6.62, 8.65], [1.78, 3.02, 2.97], [8.61, 10.34, 2.03], [7.81, 4.91, 6.68], [2.14, 6.53, 8.82], [10.19, 3.51, 1.73], [9.42, 5.33, 4.53], [0.11, 6.54, 6.02], [8.81, 1.73, 6.47], [0.03, 9.8, 0.87], [5.3, 2.14, 4.37], [4.82, 6.67, 6.87], [4.08, 1.17, 8.07]], "Zr": [[1.18, 10.68, 7.87], [6.21, 9.24, 1.01], [6.84, 6.68, 6.61], [1.58, 7.35, 7.04], [8.17, 6.91, 9.69]]}}, "density": {"method": "The volume that VASP's r²SCAN+rVV10 gave after the learned potential's quench.", "known_error": "It was 4% from the measured density (root mean square) in 45 oxide glasses and dense films.", "g_per_cm3": 6.47}, "thermal_conductivity": {"method": "Calculated by the harmonic theory of Allen and Feldman, in r²SCAN+rVV10 without spin, by our plane-wave PAW DFT code. That relaxed the cell's atoms again at its volume, to 0.003 eV/Å, and found its force constants by perturbation theory, at 500 eV and Γ. They were interpolated to 4×4×4 wavevectors, with the long-ranged forces of the Born charges. A mode's diffusivity sums its couplings to the others by the heat flux, and we gave that sum's delta function a Gaussian's standard deviation of 1.1 meV, which is four spacings of the lower half of the modes. The modes have Bose–Einstein statistics, and the structure is frozen at every temperature. Anharmonicity, the long free paths of sound waves, any electrons' heat and a film's interfaces are left out.", "known_error": "It usually reads low, and it failed its check on films. For about 55 bulk oxide glasses at room temperature, it gave a median 0.8 of the measured value, and 0.65 to 1.1 for eight in ten. About a quarter of those were measured as diffusivities, which we multiplied by our own heat capacities. For 19 oxide and nitride films the median was 0.8 too, but that range was 0.5 to 1.6, and it predicted the changes between one laboratory's films no better than assuming none. In–Zn and In–Ga–Zn oxides read 0.45 to 0.75, and no oxide of Hf or Zr could be checked. Other temperatures are nearly unchecked, and the cold values can be much lower still, as Si₃N₄'s was at 100 K.", "at_300_k_w_per_m_k": 0.777, "along_x_y_and_z_at_300_k_w_per_m_k": [0.772, 0.771, 0.787], "by_temperature_w_per_m_k": {"100 K": 0.381, "150 K": 0.526, "200 K": 0.637, "250 K": 0.718, "300 K": 0.777, "400 K": 0.851, "500 K": 0.893, "600 K": 0.919}}, "dielectric_response": {"method": "Perturbation theory in r²SCAN+rVV10 by our DFT code, on a shifted 2×2×2 mesh, with the ions' part from the harmonic modes at Γ. One soft mode can dominate that part in a cell.", "known_error": "These weren't themselves checked against measurements. In 356 oxide cells both constants were a median 2% above those of a method in VASP, whose static constant erred by about 25% against measured oxides. That one was 1.6 to 1.8 times too high for five of nine films with much La or Zr, and only 0.4 to 0.6 of the four highest measured constants, those of Nb₂O₅, SrTa₂O₆, LaLuO₃ and a bismuth borate.", "electronic_dielectric_constant": 3.93, "static_dielectric_constant": 18.6, "mean_born_charges_e": {"Al": 2.9, "Hf": 4.73, "La": 4.16, "O": -2.33, "Zr": 4.68}}, "run_times": ["r²SCAN+rVV10 relaxation, perturbation theory with a field and Allen–Feldman sums in our DFT code (101 atoms): 706 s on 16 vCPUs (AMD EPYC)."]}